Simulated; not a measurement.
{"series": "Capture at the levels of v_Hf in hafnon, HfSiO₄", "what_changes": "the charge", "about": "These values are gathered from the members' own records, and the series may have further members that aren't given here. A pair of members is compared in the methods that have both. The methods disagree on it if two put it in opposite orders, each by more than any stated margin, and it's otherwise too close to tell if one is within that margin. Signs are counted likewise. A percentage is null where the mean size is within the margin. Agreement between methods doesn't show that they're right.", "quantities": [{"quantity": "the level above the valence band, in eV", "methods_and_checks": ["DFT, in supercells of 120 to 224 sites, with the screened hybrid HSE06, r²SCAN with 1/ε∞ of exact exchange (DD-r²SCAN), the middle-range hybrid HISS and plain r²SCAN. Each has its own band edges and its own curves, along the line between the two charges' minima. A small v is a vacancy. HSE06's levels passed their lab check, missing 55 measured ones, mostly in Si, Ge and GaN, by 0.13 eV on average (10% of the gap), while HISS's and r²SCAN's failed it. HSE06's differences within a host missed by 0.14 eV, nearly their own mean size, its only three in oxides were about 0.4 eV too shallow, and no gate oxide or silicon nitride was checked."], "members": [{"member": "(+2/+1)", "note": "Its own record has further notes. It's outside the gap in r²SCAN.", "HSE06": 0.75, "DD-r²SCAN": 1.58, "HISS": 1.38, "r²SCAN": 0.0}, {"member": "(+1/0)", "note": "Its own record has further notes.", "HSE06": 0.97, "DD-r²SCAN": 1.8, "HISS": 1.61, "r²SCAN": 0.23}, {"member": "(0/-1)", "note": "-1 is never the stable charge. Its own record has further notes.", "HSE06": 1.98, "DD-r²SCAN": 2.39, "HISS": 2.5, "r²SCAN": 0.85}, {"member": "(-1/-2)", "note": "-1 is never the stable charge. Its own record has further notes.", "HSE06": 1.56, "DD-r²SCAN": 2.39, "HISS": 2.22, "r²SCAN": 0.83}, {"member": "(-2/-3)", "note": "-3 is never the stable charge. Its own record has further notes.", "HSE06": 2.34, "DD-r²SCAN": 2.73, "HISS": 2.85, "r²SCAN": 1.13}, {"member": "(-3/-4)", "note": "-3 is never the stable charge. Its own record has further notes.", "HSE06": 1.96, "DD-r²SCAN": 2.79, "HISS": 2.61, "r²SCAN": 1.31}], "agreement": {"margin": 0.03, "all methods": {"on_each_member's_sign": {"agree": 5, "disagree": 0}, "on_each_pair's_order": {"agree": 12}}, "DD-r²SCAN against HSE06": {"on_each_member's_sign": {"agree": 6, "disagree": 0}, "on_each_pair's_order": {"agree": 12}, "mean_difference": 0.687, "mean_absolute_difference_as_percent_of_the_mean_size": 43.1, "mean_absolute_difference_in_changes_between_members_as_percent_of_their_mean_size": 30.4}, "HISS against HSE06": {"on_each_member's_sign": {"agree": 6, "disagree": 0}, "on_each_pair's_order": {"agree": 14, "disagree": 0}, "mean_difference": 0.602, "mean_absolute_difference_as_percent_of_the_mean_size": 37.8, "mean_absolute_difference_in_changes_between_members_as_percent_of_their_mean_size": 10.1}, "r²SCAN against HSE06": {"on_each_member's_sign": {"agree": 5, "disagree": 0}, "on_each_pair's_order": {"agree": 12}, "mean_difference": -0.868, "mean_absolute_difference_as_percent_of_the_mean_size": 54.5, "mean_absolute_difference_in_changes_between_members_as_percent_of_their_mean_size": 35.2}}}, {"quantity": "the mean of the two charges' relaxation energies, in eV", "methods_and_checks": ["DFT, in supercells of 120 to 224 sites, with the screened hybrid HSE06, r²SCAN with 1/ε∞ of exact exchange (DD-r²SCAN), the middle-range hybrid HISS and plain r²SCAN. Each has its own band edges and its own curves, along the line between the two charges' minima. A small v is a vacancy. These missed their lab check: 20 in HSE06, mostly in GaN, were too large by 0.17 eV on average (53% of their mean), as an offset and not a factor, though changes within a host were good to 28%."], "members": [{"member": "(+2/+1)", "note": "Its own record has further notes. HSE06's and r²SCAN's rest on an extended curve.", "HSE06": 1.26, "DD-r²SCAN": 1.54, "HISS": 1.6, "r²SCAN": 0.75}, {"member": "(+1/0)", "note": "Its own record has further notes. r²SCAN's rests on an extended curve.", "HSE06": 1.3, "DD-r²SCAN": 1.56, "HISS": 1.62, "r²SCAN": 0.95}, {"member": "(0/-1)", "note": "-1 is never the stable charge. Its own record has further notes. r²SCAN's rests on an extended curve.", "HSE06": 3.68, "DD-r²SCAN": 4.19, "HISS": 4.52, "r²SCAN": 2.64}, {"member": "(-1/-2)", "note": "-1 is never the stable charge. Its own record has further notes. r²SCAN's rests on an extended curve.", "HSE06": 1.3, "DD-r²SCAN": 1.54, "HISS": 1.64, "r²SCAN": 0.72}, {"member": "(-2/-3)", "note": "-3 is never the stable charge. Its own record has further notes.", "HSE06": 3.64, "DD-r²SCAN": 4.12, "HISS": 4.45, "r²SCAN": 2.65}, {"member": "(-3/-4)", "note": "-3 is never the stable charge. Its own record has further notes.", "HSE06": 1.23, "DD-r²SCAN": 1.49, "HISS": 1.59, "r²SCAN": 0.54}], "agreement": {"margin": 0.03, "all methods": {"on_each_member's_sign": {"agree": 6, "disagree": 0}, "on_each_pair's_order": {"agree": 9, "disagree": 0, "too_close_to_tell": 6}}, "DD-r²SCAN against HSE06": {"on_each_member's_sign": {"agree": 6, "disagree": 0}, "on_each_pair's_order": {"agree": 11, "disagree": 0}, "mean_difference": 0.338, "mean_absolute_difference_as_percent_of_the_mean_size": 16.4, "mean_absolute_difference_in_changes_between_members_as_percent_of_their_mean_size": 10.5}, "HISS against HSE06": {"on_each_member's_sign": {"agree": 6, "disagree": 0}, "on_each_pair's_order": {"agree": 11, "disagree": 0}, "mean_difference": 0.502, "mean_absolute_difference_as_percent_of_the_mean_size": 24.3, "mean_absolute_difference_in_changes_between_members_as_percent_of_their_mean_size": 20.8}, "r²SCAN against HSE06": {"on_each_member's_sign": {"agree": 6, "disagree": 0}, "on_each_pair's_order": {"agree": 11, "disagree": 0}, "mean_difference": -0.693, "mean_absolute_difference_as_percent_of_the_mean_size": 33.5, "mean_absolute_difference_in_changes_between_members_as_percent_of_their_mean_size": 25.8}}}, {"quantity": "the classical barrier to capturing an electron, in eV, where the level is in the gap and the curves give one under 2.5", "methods_and_checks": ["DFT, in supercells of 120 to 224 sites, with the screened hybrid HSE06, r²SCAN with 1/ε∞ of exact exchange (DD-r²SCAN), the middle-range hybrid HISS and plain r²SCAN. Each has its own band edges and its own curves, along the line between the two charges' minima. A small v is a vacancy. These missed their lab check: half of 16 in HSE06 were 0.12 to 2.3 eV where the measured activation energy is under 0.09, so a high one doesn't show that the real capture is slow."], "members": [{"member": "(+2/+1)", "note": "Its own record has further notes. HSE06's is over 2.5."}, {"member": "(+1/0)", "note": "Its own record has further notes. HSE06's is over 2.5."}, {"member": "(0/-1)", "note": "-1 is never the stable charge. Its own record has further notes. HSE06's is 0.0 to 0.5, by where the extension begins."}, {"member": "(-1/-2)", "note": "-1 is never the stable charge. Its own record has further notes. HSE06's is over 2.5."}, {"member": "(-2/-3)", "note": "-3 is never the stable charge. Its own record has further notes. DD-r²SCAN's rests on an extended curve.", "HSE06": 0.0, "DD-r²SCAN": 0.04, "HISS": 0.0, "r²SCAN": 0.01}, {"member": "(-3/-4)", "note": "-3 is never the stable charge. Its own record has further notes."}]}, {"quantity": "the classical barrier to capturing a hole, in eV, where the level is in the gap and the curves give one under 2.5", "methods_and_checks": ["DFT, in supercells of 120 to 224 sites, with the screened hybrid HSE06, r²SCAN with 1/ε∞ of exact exchange (DD-r²SCAN), the middle-range hybrid HISS and plain r²SCAN. Each has its own band edges and its own curves, along the line between the two charges' minima. A small v is a vacancy. These missed their lab check: half of 16 in HSE06 were 0.12 to 2.3 eV where the measured activation energy is under 0.09, so a high one doesn't show that the real capture is slow."], "members": [{"member": "(+2/+1)", "note": "Its own record has further notes. HSE06's and DD-r²SCAN's rest on an extended curve.", "HSE06": 0.06, "DD-r²SCAN": 0.0, "HISS": 0.01}, {"member": "(+1/0)", "note": "Its own record has further notes. HSE06's, DD-r²SCAN's and r²SCAN's rest on an extended curve.", "HSE06": 0.02, "DD-r²SCAN": 0.02, "HISS": 0.0, "r²SCAN": 0.09}, {"member": "(0/-1)", "note": "-1 is never the stable charge. Its own record has further notes. r²SCAN's rests on an extended curve."}, {"member": "(-1/-2)", "note": "-1 is never the stable charge. Its own record has further notes. HSE06's, DD-r²SCAN's, HISS's and r²SCAN's rest on an extended curve.", "HSE06": 0.04, "r²SCAN": 0.03}, {"member": "(-2/-3)", "note": "-3 is never the stable charge. Its own record has further notes. r²SCAN's rests on an extended curve.", "HSE06": 0.03, "DD-r²SCAN": 0.06}, {"member": "(-3/-4)", "note": "-3 is never the stable charge. Its own record has further notes. HSE06's is 0.1 to 0.3, by where the extension begins. DD-r²SCAN's, HISS's and r²SCAN's rest on an extended curve. In HSE06 the range of the hole's barrier includes an extension from a point at which two orbitals seem to mix, which tends to be too high."}]}]}